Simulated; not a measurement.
{"formula": "LiNi2Sn", "space_group": "Fm-3m", "property": "orbital make-up of the electronic states", "method": {"name": "r²SCAN, with Löwdin's projections of the states", "program": "our DFT code", "known_error": "In our tests on 61 crystals, our DFT code and VASP agreed within 0.05 eV on a centre and 1 point on a share nine times in ten, but another choice of orbitals often changes a share by 10 to 60% of itself, and typically moves a centre by 0.1 eV, or by 0.3 for an early metal's d and 0.7 for a metal's p."}, "notes": ["Our DFT code projects the states on free atoms' orbitals, made orthogonal by Löwdin's method, and our own script averages over energy, so counts and shares are approximate.", "A shell's centre is the mean energy of the middle 80% of its filled states, over all its element's atoms, and its marks are the means around their 10% and 90% points. Its count includes its share of the bonds, so a formally empty shell has one too.", "Energies are from the Fermi level, and states are counted down to −12 eV, or −17 for Sn 5s and Sn 5p. A shell may have gaps between its marks, so its centre is a mean and needn't be a level. Weight in a distant band can pull a mark far out, and the centre too.", "Densities of states are of both spins, and are converged to about 5%, except beside narrow peaks and in dips. Those at the Fermi level are averaged over about 0.1 eV, so beside a steep edge they take in its tail.", "The rest of the states lies in shells that aren't named, such as most elements' outer s, or in no orbital, as between the atoms. Most metals' empty p shells aren't projected on, so their neighbours' counts and shares take in part of that weight.", "These states are calculated without spin–orbit coupling, which would split Sn 5p."], "values": {"filled_shells": {"Ni 3d": {"electrons_per_atom": 9.0, "centre_eV": -1.75, "lower_mark_eV": -3.0, "upper_mark_eV": -0.9}, "Sn 5s": {"electrons_per_atom": 1.4, "centre_eV": -8.44, "lower_mark_eV": -9.8, "upper_mark_eV": -4.6}, "Sn 5p": {"electrons_per_atom": 3.3, "centre_eV": -3.73, "lower_mark_eV": -5.5, "upper_mark_eV": -1.4}}, "states_at_the_fermi_level_per_eV_per_atom": 0.57, "mean_states_per_eV_per_atom_in_ranges_from_the_fermi_level": {"−1.5 to 0 eV": 1.32, "−0.3 to 0 eV": 0.77, "0 to 0.3 eV": 0.5, "0 to 1.5 eV": 0.35}, "shares_at_the_fermi_level_percent": {"Ni 3d": 68, "Sn 5p": 20, "Sn 5s": 2, "the rest": 10}, "states_at_the_fermi_level_per_eV_per_atom_of_its_element": {"Ni 3d": 0.77, "Sn 5s": 0.05, "Sn 5p": 0.45}}, "structure": {"cell": {"a": 5.942}, "sites": [["Li", "4a", 0, 0, 0], ["Ni", "8c", 0.25, 0.25, 0.25], ["Sn", "4b", 0.5, 0.5, 0.5]], "relaxed_in": "r²SCAN", "starting_structure": "a measured one from the Crystallography Open Database"}, "ground_state": {"method": "r²SCAN", "program": "our DFT code", "energy_above_hull_meV_per_atom": 20, "magnetic_order": "none"}, "notes_on_the_results": {"notes": ["Within 1.5 eV of the Fermi level the density of states, per eV and atom and averaged over about 0.1 eV, is highest (4.06) at −1.35 eV. It stays above half of that from −1.83 to −1.12 eV, which reaches beyond those 1.5 eV. Within 1.5 eV of the Fermi level it is lowest (0.22) at the upper end of that range."]}, "run_times": {"this_property": ["Our DFT code, r²SCAN single point with density of states (4 atoms, 10×10×10 k-mesh, 19×19×19 k-mesh for the density of states): 11 s on 4 vCPUs (AMD EPYC)."]}}